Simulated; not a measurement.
{"formula": "Rb2TlInO4", "space_group": "P2/m", "property": "effective masses", "method": {"name": "r²SCAN without spin–orbit coupling or phonons, as the bare bands' conductivity masses, averaged over each edge's carriers at 300 K", "program": "The DFT code and BoltzTraP2 26.3.1", "known_error": "In our tests against HSE06 with spin–orbit coupling, r²SCAN's mean masses were 8% off for the electrons of 12 semiconductors and 13% off for the holes of nine, which were mostly too light."}, "notes": ["A carrier's mass is the harmonic mean over directions.", "The distance to the next band is the least at one k-point, among the states within 0.1 eV of the edge.", "Coordinates of k are in the reciprocal axes of the conventional cell.", "The remaining notes are on the crystal's structure and ground state.", "The gap of an oxide of Zn, Cd, In or tetravalent Sn in r²SCAN is often half the real one."], "structure": {"cell": {"a": 5.921, "b": 3.409, "c": 6.698, "beta": 107.09}, "sites": [["Rb", "1a", 0, 0, 0], ["Rb", "1e", 0.5, 0.5, 0], ["Tl", "1f", 0, 0.5, 0.5], ["In", "1g", 0.5, 0, 0.5], ["O", "2m", 0.2382, 0, 0.6806], ["O", "2n", 0.2844, 0.5, 0.3218]], "relaxed_in": "r²SCAN", "starting_structure": "a calculated one from the Alexandria database"}, "values": {"electron_mass_mₑ": 0.32, "electron_masses_by_direction_mₑ": {"along a": 0.29, "along b": 0.3, "normal to the ab plane": 0.38}, "electron_density_of_states_mass_mₑ": 0.31, "effective_density_of_conduction_states_at_300_K_per_cm3": 4.4e+18, "conduction_bottom_at": "Γ", "distance_to_the_next_conduction_band_eV": 3.16, "hole_mass_mₑ": 2.0, "hole_masses_by_direction_mₑ": {"at 18° from [10−1]": 1.1, "along b": 2.9, "at 10° from [101]": 4.3}, "hole_density_of_states_mass_mₑ": 3.1, "effective_density_of_valence_states_at_300_K_per_cm3": 1.4e+20, "valence_top_at": "zone-boundary point k = (0.5, 0.5, 0)", "distance_to_the_next_valence_band_eV": 0.0}, "ground_state": {"method": "r²SCAN", "program": "dft", "energy_above_hull_meV_per_atom": 5, "magnetic_order": "none"}, "run_times": {"this_property": ["r²SCAN single point with band energies (8 atoms, 72 k-points, bands at 118 k-points): 15 s on 4 vCPUs (Intel Xeon).", "r²SCAN single point with band energies, 4 runs (8 atoms, 72 k-points): from 5 s (bands at 258 k-points) to 12 s (bands at 320 k-points) on 16 vCPUs, summing to 35 s.", "BoltzTraP2, band interpolation and Boltzmann transport (8 atoms, 5 bands, 637 irreducible k-points): 14 s on 4 vCPUs (AMD EPYC).", "Together these used 11 vCPU-minutes."]}}